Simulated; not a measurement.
{"formula": "TaRhB2", "space_group": "Pnma", "property": "Bader charges", "method": {"name": "r²SCAN, with Bader's analysis of the density", "program": "our DFT code", "known_error": "In our tests on over 100 crystals, our DFT code's and VASP's mean charges of an element differed by 0.01 e in the median, and by about 0.3 e at most, in perchlorates, where our DFT code's match a calculation with all the electrons."}, "notes": ["Sites are numbered by element in the order of the structure's list, and are given only where an element's atoms differ by 0.05 e or more.", "A Bader charge is not an oxidation state: in a salt it's usually smaller, and in an alloy it also counts how the atoms share the space.", "Our own script averages the atoms' charges, and gives any maximum of the density on a bond between two like atoms of a non-metal or metalloid to those atoms.", "Electrons between the atoms, as in an electride, count as an atom's unless the density has a maximum there.", "The values leave out spin–orbit coupling."], "structure": {"cell": {"a": 6.305, "b": 3.114, "c": 8.665}, "sites": [["Ta", "4c", 0.1258, 0.25, 0.1232], ["Rh", "4c", 0.4968, 0.25, 0.8727], ["B", "4c", 0.1597, 0.25, 0.8414], ["B", "4c", 0.2532, 0.25, 0.4272]], "relaxed_in": "r²SCAN", "starting_structure": "a calculated one from the Alexandria database"}, "values": {"mean_charges_e": {"Ta": 1.63, "Rh": -0.54, "B": -0.55}, "charges_of_unlike_sites_e": {"B1": -0.52, "B2": -0.57}, "mean_basin_volumes_Å3": {"Ta": 11.9, "Rh": 14.6, "B": 8.0}}, "ground_state": {"method": "r²SCAN", "program": "our DFT code", "energy_above_hull_meV_per_atom": 113, "magnetic_order": "none"}, "run_times": {"this_property": ["Our DFT code, r²SCAN single point with Bader charges (16 atoms, 528 k-points): 15 s on 16 vCPUs (AMD EPYC)."]}}